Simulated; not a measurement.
{"formula": "Eu2CdP2", "space_group": "Cmc2_1", "property": "electric field gradients and quadrupole couplings", "method": {"name": "r²SCAN+rVV10", "program": "dft", "known_error": "In our tests on 74 crystals, none a known magnet or with a U, 83 quadrupole couplings lay typically 10% from the measured ones, but small ones can be far off, and in four salts with nearly degenerate d orbitals Fe's Mössbauer splittings were mostly 1.6 to 3 times too large."}, "notes": ["The gradients are for atoms at rest. Vzz is the tensor's principal value of largest size. A coupling is the size of eQVzz/h, for the isotope's tabulated quadrupole moment Q (Stone, IAEA, INDC(NDS)-0833, 2021). A site's number counts its element's sites in the structure's order.", "Spin–orbit coupling is left out, which can move the gradients at and beside Eu. In our tests it moved some heavy elements' by next to nothing, and Bi's in Bi₂Se₃ by over half.", "We haven't compared a gradient at Eu with measurement, so the known error doesn't cover it.", "The gradients are those of the magnetic state, whose order, uneven filling of the orbitals or slight distortion can give a site a gradient or an asymmetry that the structure's symmetry forbids. Where it makes a site's atoms differ, the largest is given. An NQR line leaves out the hyperfine field of that order, which would split it.", "The remaining notes are on the crystal's structure and ground state.", "r²SCAN can make the volume of a compound of divalent Eu 5% too small."], "caution": "Some of these results are doubtful; see the notes after them.", "structure": {"cell": {"a": 4.253, "b": 16.189, "c": 7.206}, "sites": [["Eu", "4a", 0, 0.037, 0], ["Eu", "4a", 0, 0.2012, 0.3428], ["Cd", "4a", 0, 0.4011, 0.158], ["P", "4a", 0, 0.1787, 0.7553], ["P", "4a", 0, 0.4384, 0.7945]], "relaxed_in": "r²SCAN+rVV10", "starting_structure": "a calculated one, made by putting other elements into a structure from the Materials Project or the Crystallography Open Database and relaxing it with the learned potential PET-OMat"}, "values": {"sites": {"Eu1": {"Vzz_1e21_V_per_m2": 7.1, "asymmetry": 0.01, "Vzz_axis": "at 32° to its shortest bond (to P)", "isotope": "151Eu", "quadrupole_coupling_size_MHz": 155, "highest_NQR_line_MHz": 46.5}, "Eu2": {"Vzz_1e21_V_per_m2": 9.49, "asymmetry": 0.04, "Vzz_axis": "at 89° to its shortest bond (to P)", "isotope": "151Eu", "quadrupole_coupling_size_MHz": 207, "highest_NQR_line_MHz": 62.1}, "Cd": {"Vzz_1e21_V_per_m2": 5.8, "asymmetry": 0.61}, "P1": {"Vzz_1e21_V_per_m2": -5.01, "asymmetry": 0.32}, "P2": {"Vzz_1e21_V_per_m2": 5.31, "asymmetry": 0.7}}}, "ground_state": {"method": "r²SCAN+rVV10", "program": "dft", "energy_above_hull_meV_per_atom": 0, "magnetic_order": "ferromagnetic"}, "notes_on_the_results": {"notes": ["At Cd, P1 and P2, a coarser mesh of k-points may change the gradient by up to a quarter, or by 0.04 × 10²¹ V/m² where it is small.", "The remaining notes are on the crystal's structure and ground state.", "r²SCAN puts europium's filled 4f states too high, which often closes a gap, and then makes its magnetic order unreliable. In that functional the crystal's electrons nearly fill whole bands, so the real one may well be a semiconductor.", "r²SCAN+rVV10 can choose the wrong magnetic order in a metal."]}, "run_times": {"this_property": ["r²SCAN+rVV10 single point with electric field gradients, 2 runs (10 atoms, spin-polarised): 4.2 min (750 k-points) and 4.8 min (1,620 k-points) on 16 vCPUs (Intel Xeon)."]}}